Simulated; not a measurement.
{"formula": "HfV2", "space_group": "I4_122", "property": "electric field gradients and quadrupole couplings", "method": {"name": "r²SCAN", "program": "dft", "known_error": "In our tests on 74 crystals, none a known magnet or with a U, 83 quadrupole couplings lay typically 10% from the measured ones, but small ones can be far off, and in four salts with nearly degenerate d orbitals Fe's Mössbauer splittings were mostly 1.6 to 3 times too large."}, "notes": ["The gradients are for atoms at rest. Vzz is the tensor's principal value of largest size. A coupling is the size of eQVzz/h, for the isotope's tabulated quadrupole moment Q (Stone, IAEA, INDC(NDS)-0833, 2021).", "Spin–orbit coupling is left out, which can move the gradients at and beside Hf. In our tests it moved some heavy elements' by next to nothing, and Bi's in Bi₂Se₃ by over half.", "The gradients are those of the magnetic state, whose order, uneven filling of the orbitals or slight distortion can give a site a gradient or an asymmetry that the structure's symmetry forbids. Where it makes a site's atoms differ, the largest is given. An NQR line leaves out the hyperfine field of that order, which would split it.", "The remaining notes are on the crystal's structure and ground state.", "A real form can lie above another if it is made at high pressure or temperature. DFT can also misrank two forms, as r²SCAN puts rutile above anatase, and hcp Co above bcc.", "r²SCAN can give a metal moments that are too large, or that the real one lacks, and can choose the wrong order."], "caution": "Some of these results are doubtful; see the notes after them.", "structure": {"cell": {"a": 5.403, "c": 6.892}, "sites": [["Hf", "4a", 0, 0, 0], ["V", "8f", 0.5083, 0.25, 0.125]], "relaxed_in": "r²SCAN", "starting_structure": "a measured one from the Crystallography Open Database"}, "values": {"sites": {"Hf": {"Vzz_1e21_V_per_m2": 14.5, "asymmetry": 0.59, "isotope": "177Hf", "quadrupole_coupling_size_MHz": 1182, "highest_NQR_line_MHz": 244}, "V": {"Vzz_1e21_V_per_m2": 4.09, "asymmetry": 0.57, "Vzz_axis": "at 43° to its shortest bond (to V)", "isotope": "51V", "quadrupole_coupling_size_MHz": 5.14, "highest_NQR_line_MHz": 1.06}}}, "ground_state": {"method": "r²SCAN", "program": "dft", "energy_above_hull_meV_per_atom": 29, "magnetic_order": "antiferromagnetic"}, "notes_on_the_results": {"notes": ["By Löwdin's projections, V's d orbitals hold 3.97 electrons, and dxy + dx²−y² − (dxz + dyz)/2 − dz² is −0.02, with z along the axis of Vzz. These counts move charge from anions to cations, so they compare only between sites with like neighbours, and to about 0.03 electron. A positive imbalance makes Vzz more positive, but uneven p orbitals, which aren't counted, often outweigh it.", "At Hf, a coarser mesh of k-points may change the gradient by up to a quarter, or by 0.04 × 10²¹ V/m² where it is small.", "The remaining notes are on the crystal's structure and ground state.", "The crystal's structure is within 0.1 Å of space group I4_1/amd.", "The crystal's relaxation began in space group Fd-3m with 6 atoms in the primitive cell, and didn't keep that symmetry.", "Another structure of this formula, one built by analogy with a form of ZrV₂, in space group P6_3/mmc, lies 8 meV per atom below the crystal.", "Against the structure on which the magnetic orders were first compared, the lowest one's relaxation strains the crystal by up to 6.9% and shifts atoms by up to 0.04 Å."]}, "run_times": {"this_property": ["r²SCAN single point with electric field gradients, 2 runs (12 atoms, spin-polarised): 28 s (567 k-points) and 58 s (972 k-points) on 16 vCPUs.", "r²SCAN single point (12 atoms, 567 k-points, spin-polarised): 58 s on 16 vCPUs (AMD EPYC).", "Together these used 38 vCPU-minutes."]}}